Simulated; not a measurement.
{"formula": "LiTaO3", "space_group": "Pnma", "property": "point defect", "of": {"defect": "Ni on Li's site"}, "method": {"name": "DD-RSH-CAM supercell at one k-point, with the atoms held where r²SCAN left them after a search in PBEsol, and corrected for its size", "program": "VASP 6.6.1, with our DFT code for the band gap and the permittivities, and pydefect 0.10.1 for the correction", "known_error": "Only four levels of V to Ni in semiconductors were checked, which were 0.5 eV from measured ones on average and up to 1.2."}, "notes": ["Charges from +3 to −1 were calculated, in a supercell of 80 atoms whose images lie 9.9 Å apart. There, at one mean-value k-point, away from Γ, VASP relaxed 26 defect structures with PBEsol, and then, with r²SCAN, the best at each charge that the defect held. A relaxation stops, often at its first step in the second functional, once it is predicted to gain under 4 meV more in the first or 8 meV in the second, and that gain is counted. One that runs out of steps may have up to 50 meV left. The size correction (after Kumagai and Oba) uses a static permittivity of 19 to 76 by axis.", "Only the nearest neighbours are listed, so longer bonds may be left out.", "The remaining notes are on the crystal's structure and ground state.", "In a wide-gap oxide of Ti, V, Nb, Ta, Mo or W, the gap in r²SCAN is typically 0 to 15% below the measured edge of absorption, by our tests."], "caution": "Some of these results are doubtful; see the notes after them.", "structure": {"cell": {"a": 5.076, "b": 8.499, "c": 4.702}, "sites": [["Li", "4a", 0, 0, 0], ["Ta", "4c", 0.0564, 0.25, 0.4431], ["O", "4c", 0.3917, 0.25, 0.6924], ["O", "8d", 0.2022, 0.6023, 0.7068]], "relaxed_in": "r²SCAN", "starting_structure": "a calculated one from the Materials Project"}, "values": {"host_band_gap_eV": 5.43, "stable_charges": [3, 2, 1, 0], "further_charges_may_be_stable": true, "transition_levels": [{"charges": "+3/+2", "above_valence_band_eV": 0.06, "below_conduction_band_eV": 5.37}, {"charges": "+2/+1", "above_valence_band_eV": 0.88, "below_conduction_band_eV": 4.55}, {"charges": "+1/0", "above_valence_band_eV": null, "below_conduction_band_eV": null}]}, "ground_state": {"method": "r²SCAN", "program": "our DFT code", "energy_above_hull_meV_per_atom": 111, "magnetic_order": "none"}, "notes_on_the_results": {"notes": ["VASP then ran DD-RSH-CAM on six of the defect's structures and on the perfect cell, with the atoms held. Those are the states that were stable in r²SCAN or might become so, with any other spin that lay lowest in PBEsol but that neither of the two could hold, and the hybrid hasn't tested any other charge. The valence-band top is the perfect cell's highest level, moved by r²SCAN's step from its k-point to the true top, and the gap of 5.4 eV is DD-RSH-CAM's by our DFT code. These values leave out spin–orbit coupling, which hardly changes the ground state's gap. DD-RSH-CAM's share of exact exchange falls from 100% at short range to 22% at long range, which is the inverse of the crystal's electronic permittivity, and is half way between at 0.3 Å. Where a band edge is made of d levels whose shell isn't full, DD-RSH-CAM's gap can be far too wide: by 1 to 3 eV in the monoxides from MnO to NiO (Liu et al., 2020, J. Phys.: Condens. Matter 32, 015502). In our tests it is 0.7 eV too wide in TiO₂, whose shell is empty, and in LiCoO₂, whose cobalt has no moment, it is 6.5 eV where HSE06 gives 4.2.", "As the Fermi level rises through the gap, the defect's charge goes from +3 to +2, then +1, then 0. (+3/+2) lies 0.06 eV above the valence-band top and 5.37 eV below the conduction-band bottom. (+2/+1) lies 0.88 eV above the valence-band top and 4.55 eV below the conduction-band bottom. (+1/0) isn't settled: at a charge of 0, a further electron may well be held like the one before it, but this method can't show by how much. It isn't known whether the defect can turn negative.", "Counting from the valence-band top, the study from r²SCAN's energies, in HSE06's gap of 4.2 eV, has (+3/+2) at 1.06 eV; (+2/+1) at 1.55 eV; (+1/0) at 3.99 eV. That puts (+3/+2) 3.18 eV, (+2/+1) 2.69 eV and (+1/0) 0.25 eV below HSE06's conduction-band bottom.", "At a charge of +1, with two unpaired electrons and 91% of the atoms' spin on one Ni, it has 6 O at 1.98 to 2.13 Å, where Li had 4 O at 1.93 to 2.00 Å. At a charge of +2, with one unpaired electron and 72% of the atoms' spin on one Ni, it has 6 O at 1.85 to 2.12 Å, where Li had 4 O at 1.93 to 2.00 Å. At a charge of +3, it has 6 O at 1.85 to 1.91 Å, where Li had 4 O at 1.93 to 2.00 Å.", "At a charge of +3, DD-RSH-CAM leaves a force of 0.9 eV/Å, net of any in the perfect cell, on an atom, so that state might gain up to some tenths of an eV by relaxing.", "Where Ni has a partly filled d or f shell, its levels are less sure, since its structures and spins come from semilocal functionals, and a hybrid too can misplace such a shell. That near the valence-band top, and at so high a charge, (+3/+2) may not lie in the gap at all, given the error of the correction for the cell's size.", "These further numbers aren't settled. By DD-RSH-CAM's own states, at +3, +2, +1, 0 and −1, (+1/0) lies 0.90 eV inside the conduction band.", "The remaining notes are on the crystal's structure and ground state.", "The crystal lies 111 meV per atom above another structure of this formula, a measured one (COD 2101846) in space group R3c."]}, "run_times": {"this_property": ["Our DFT code, r²SCAN DFPT permittivity and Born charges with their ground state (20 atoms, 48 k-points, further k-points of its own for the field's response): 10 s on 16 vCPUs (AMD EPYC).", "Our DFT code, RPA@r²SCAN dielectric matrix at one q-point with its ground state (20 atoms, 4 k-points, 846 empty bands, 150 eV screening cutoff): 29 s on 16 vCPUs (Intel Xeon).", "Our DFT code, DD-RSH-CAM single point (20 atoms, 32 k-points): 65 s on 16 vCPUs (Intel Xeon).", "Our DFT code, r²SCAN single point (20 atoms, 48 k-points): 11 s on 4 vCPUs (AMD EPYC).", "Our DFT code, HSE06 single point (20 atoms, 32 k-points): 26 s on 16 vCPUs (AMD EPYC).", "Our DFT code, r²SCAN single point with band energies (20 atoms, 108 k-points, bands at 4 k-points): 16 s on 4 vCPUs (Intel Xeon Platinum 8488C).", "Our DFT code, r²SCAN DFPT Γ-point phonons, permittivity and Born charges with their ground state (20 atoms, 48 k-points, 192-point k-mesh for the field's response in a reduced basis): 4.0 min on 16 vCPUs (AMD EPYC).", "pydefect, finite-size charge corrections, 33 runs: 2 to 3 s each on 4 vCPUs (AMD EPYC), summing to 78 s.", "Its runs, timed or not, include those on the perfect crystal, and the semilocal search for the defect's structures."]}}